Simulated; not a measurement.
{"series": "recombinative desorption, as the reaction changes (crystal: diamond; face: (001)-2×1; cover of the other sites: H; site: the two atoms of one dimer)", "what_changes": "the reaction", "about": "These values are gathered from the members' own records, and the series may have further members that aren't given here. A pair of members is compared in the methods that have both. The methods disagree on it if two put it in opposite orders, each by more than any stated margin, and it's otherwise too close to tell if one is within that margin. Signs are counted likewise. A percentage is null where the mean size is within the margin. Agreement between methods doesn't show that they're right.", "quantities": [{"quantity": "the barrier from the lowest earlier minimum on the surface to the saddle, in eV", "methods_and_checks": ["Plane-wave PAW DFT on slabs in the DFT code, with no zero-point terms. A learned potential proposed the structures, r²SCAN+rVV10 converged them, and any other method is a single point on those. This sort of step missed our check against measurements. Against 6 measured barriers to the desorption of H₂ from Si, Ge and diamond, and of HCl and HBr from Ge, with zero-point terms added and the lowest of our mechanisms for each, r²SCAN+rVV10 was off by 0.33 eV on average (15% of their mean size), and too high in 4. On the same structures the error was 0.34 eV (15%) in HSE06-D3(BJ), 0.43 eV (19%) in rev-vdW-DF2, 0.49 eV (21%) in RPBE. Of 8 differences over 0.3 eV between those cases, r²SCAN+rVV10 had the right sign in 8, and was off by 0.63 eV (39%) on average. Most of the references rest on desorption peaks with an assumed prefactor, and are uncertain by about 15%. The largest misses, on diamond, are each for one mechanism. RPBE has no dispersion term, so can put a state that dispersion binds, as it does a large adsorbed molecule, far too high. The methods' agreement is therefore also counted without it. A value “on a cluster” is a hybrid's on the slab, corrected to the named method on a cluster that is cut from it, and so isn't independent of that hybrid's."], "members": [{"member": "Br* + H* → HBr(g), at the two atoms of one dimer (C–Br and C–H)", "note": "Only a part of the step has a saddle."}, {"member": "CH₃* + H* → CH₄(g), at the two atoms of one dimer (C–CH₃ and C–H)", "note": "Only a part of the step has a saddle."}, {"member": "Cl* + H* → HCl(g), at the two atoms of one dimer (C–Cl and C–H)", "note": "Only a part of the step has a saddle."}, {"member": "F* + H* → HF(g), at the two atoms of one dimer (C–F and C–H)", "r²SCAN+rVV10": 3.43, "CCSD(T) on a cluster": 3.76, "HSE06-D3(BJ)": 3.58, "rev-vdW-DF2": 3.19, "RPBE": 3.03, "ωB97M-V": 3.7}, {"member": "H* + H* → H₂(g), at the two atoms of one dimer (C–H and C–H)", "note": "Its own record lists a doubt. Its saddle is very loose, or another motion's. The program warned of one of its states in rev-vdW-DF2, RPBE and ωB97M-V.", "r²SCAN+rVV10": 4.51, "HSE06-D3(BJ)": 4.7, "rev-vdW-DF2": 4.67, "RPBE": 4.5, "ωB97M-V": 5.04}], "agreement": {"margin": 0.03, "all methods but CCSD(T) on a cluster and RPBE": {"on_each_member's_sign": {"agree": 2, "disagree": 0}, "on_each_pair's_order": {"agree": 1, "disagree": 0}}, "all methods": {"on_each_member's_sign": {"agree": 2, "disagree": 0}, "on_each_pair's_order": {"agree": 1, "disagree": 0}}, "HSE06-D3(BJ) against r²SCAN+rVV10": {"on_each_member's_sign": {"agree": 2, "disagree": 0}, "on_each_pair's_order": {"agree": 1, "disagree": 0}, "mean_difference": 0.17, "mean_absolute_difference_as_percent_of_the_mean_size": 4.3, "mean_absolute_difference_in_changes_between_members_as_percent_of_their_mean_size": 3.7}, "rev-vdW-DF2 against r²SCAN+rVV10": {"on_each_member's_sign": {"agree": 2, "disagree": 0}, "on_each_pair's_order": {"agree": 1, "disagree": 0}, "mean_difference": -0.04, "mean_absolute_difference_as_percent_of_the_mean_size": 5.0, "mean_absolute_difference_in_changes_between_members_as_percent_of_their_mean_size": 37.0}, "ωB97M-V against r²SCAN+rVV10": {"on_each_member's_sign": {"agree": 2, "disagree": 0}, "on_each_pair's_order": {"agree": 1, "disagree": 0}, "mean_difference": 0.4, "mean_absolute_difference_as_percent_of_the_mean_size": 10.1, "mean_absolute_difference_in_changes_between_members_as_percent_of_their_mean_size": 24.1}, "RPBE against r²SCAN+rVV10": {"on_each_member's_sign": {"agree": 2, "disagree": 0}, "on_each_pair's_order": {"agree": 1, "disagree": 0}, "mean_difference": -0.205, "mean_absolute_difference_as_percent_of_the_mean_size": 5.2, "mean_absolute_difference_in_changes_between_members_as_percent_of_their_mean_size": 36.1}}}, {"quantity": "the largest rise on the whole way from the reactants to the products, any desorption included, in eV", "methods_and_checks": ["Plane-wave PAW DFT on slabs in the DFT code, with no zero-point terms. A learned potential proposed the structures, r²SCAN+rVV10 converged them, and any other method is a single point on those. This sort of step missed our check against measurements. Against 6 measured barriers to the desorption of H₂ from Si, Ge and diamond, and of HCl and HBr from Ge, with zero-point terms added and the lowest of our mechanisms for each, r²SCAN+rVV10 was off by 0.33 eV on average (15% of their mean size), and too high in 4. On the same structures the error was 0.34 eV (15%) in HSE06-D3(BJ), 0.43 eV (19%) in rev-vdW-DF2, 0.49 eV (21%) in RPBE. Of 8 differences over 0.3 eV between those cases, r²SCAN+rVV10 had the right sign in 8, and was off by 0.63 eV (39%) on average. Most of the references rest on desorption peaks with an assumed prefactor, and are uncertain by about 15%. The largest misses, on diamond, are each for one mechanism. RPBE has no dispersion term, so can put a state that dispersion binds, as it does a large adsorbed molecule, far too high. The methods' agreement is therefore also counted without it. A value “on a cluster” is a hybrid's on the slab, corrected to the named method on a cluster that is cut from it, and so isn't independent of that hybrid's."], "members": [{"member": "Br* + H* → HBr(g), at the two atoms of one dimer (C–Br and C–H)", "note": "Its own record lists a doubt.", "r²SCAN+rVV10": 3.28, "CCSD(T) on a cluster": 3.22, "HSE06-D3(BJ)": 3.4, "rev-vdW-DF2": 3.06, "RPBE": 2.41, "ωB97M-V": 3.36}, {"member": "CH₃* + H* → CH₄(g), at the two atoms of one dimer (C–CH₃ and C–H)", "note": "Its own record lists a doubt. One of its bonds parts where no saddle was located, so its value may be too low.", "r²SCAN+rVV10": 3.92, "HSE06-D3(BJ)": 4.17, "rev-vdW-DF2": 3.97, "RPBE": 3.63, "ωB97M-V": 4.53}, {"member": "Cl* + H* → HCl(g), at the two atoms of one dimer (C–Cl and C–H)", "r²SCAN+rVV10": 3.23, "CCSD(T) on a cluster": 3.11, "HSE06-D3(BJ)": 3.33, "rev-vdW-DF2": 3.03, "RPBE": 2.41, "ωB97M-V on a cluster": 3.27}, {"member": "F* + H* → HF(g), at the two atoms of one dimer (C–F and C–H)", "r²SCAN+rVV10": 3.43, "CCSD(T) on a cluster": 3.76, "HSE06-D3(BJ)": 3.58, "rev-vdW-DF2": 3.19, "RPBE": 3.03, "ωB97M-V": 3.7}, {"member": "H* + H* → H₂(g), at the two atoms of one dimer (C–H and C–H)", "note": "Its own record lists a doubt. Its saddle is very loose, or another motion's. The program warned of one of its states in rev-vdW-DF2, RPBE and ωB97M-V.", "r²SCAN+rVV10": 4.51, "HSE06-D3(BJ)": 4.7, "rev-vdW-DF2": 4.67, "RPBE": 4.5, "ωB97M-V": 5.04}], "agreement": {"margin": 0.03, "all methods but CCSD(T) on a cluster and RPBE and ωB97M-V on a cluster": {"on_each_member's_sign": {"agree": 5, "disagree": 0}, "on_each_pair's_order": {"agree": 9, "disagree": 0, "too_close_to_tell": 1}}, "all methods": {"on_each_member's_sign": {"agree": 5, "disagree": 0}, "on_each_pair's_order": {"agree": 9, "disagree": 0, "too_close_to_tell": 1}}, "HSE06-D3(BJ) against r²SCAN+rVV10": {"on_each_member's_sign": {"agree": 5, "disagree": 0}, "on_each_pair's_order": {"agree": 10, "disagree": 0}, "mean_difference": 0.162, "mean_absolute_difference_as_percent_of_the_mean_size": 4.4, "mean_absolute_difference_in_changes_between_members_as_percent_of_their_mean_size": 11.6}, "rev-vdW-DF2 against r²SCAN+rVV10": {"on_each_member's_sign": {"agree": 5, "disagree": 0}, "on_each_pair's_order": {"agree": 9, "disagree": 0, "too_close_to_tell": 1}, "mean_difference": -0.09, "mean_absolute_difference_as_percent_of_the_mean_size": 4.7, "mean_absolute_difference_in_changes_between_members_as_percent_of_their_mean_size": 33.4}, "ωB97M-V against r²SCAN+rVV10": {"on_each_member's_sign": {"agree": 4, "disagree": 0}, "on_each_pair's_order": {"agree": 6, "disagree": 0}, "mean_difference": 0.373, "mean_absolute_difference_as_percent_of_the_mean_size": 9.8, "mean_absolute_difference_in_changes_between_members_as_percent_of_their_mean_size": 44.3}, "RPBE against r²SCAN+rVV10": {"on_each_member's_sign": {"agree": 5, "disagree": 0}, "on_each_pair's_order": {"agree": 9, "disagree": 0, "too_close_to_tell": 1}, "mean_difference": -0.478, "mean_absolute_difference_as_percent_of_the_mean_size": 13.0, "mean_absolute_difference_in_changes_between_members_as_percent_of_their_mean_size": 70.3}, "CCSD(T) on a cluster against r²SCAN+rVV10": {"on_each_member's_sign": {"agree": 3, "disagree": 0}, "on_each_pair's_order": {"agree": 3, "disagree": 0}, "mean_difference": 0.05, "mean_absolute_difference_as_percent_of_the_mean_size": 5.1, "mean_absolute_difference_in_changes_between_members_as_percent_of_their_mean_size": 225.0}}}, {"quantity": "the reaction energy, in eV", "methods_and_checks": ["Plane-wave PAW DFT on slabs in the DFT code, with no zero-point terms. A learned potential proposed the structures, r²SCAN+rVV10 converged them, and any other method is a single point on those. This sort of step missed our check against measurements. Against 6 measured barriers to the desorption of H₂ from Si, Ge and diamond, and of HCl and HBr from Ge, with zero-point terms added and the lowest of our mechanisms for each, r²SCAN+rVV10 was off by 0.33 eV on average (15% of their mean size), and too high in 4. On the same structures the error was 0.34 eV (15%) in HSE06-D3(BJ), 0.43 eV (19%) in rev-vdW-DF2, 0.49 eV (21%) in RPBE. Of 8 differences over 0.3 eV between those cases, r²SCAN+rVV10 had the right sign in 8, and was off by 0.63 eV (39%) on average. Most of the references rest on desorption peaks with an assumed prefactor, and are uncertain by about 15%. The largest misses, on diamond, are each for one mechanism. RPBE has no dispersion term, so can put a state that dispersion binds, as it does a large adsorbed molecule, far too high. The methods' agreement is therefore also counted without it. A value “on a cluster” is a hybrid's on the slab, corrected to the named method on a cluster that is cut from it, and so isn't independent of that hybrid's."], "members": [{"member": "Br* + H* → HBr(g), at the two atoms of one dimer (C–Br and C–H)", "note": "Its own record lists a doubt.", "r²SCAN+rVV10": 3.28, "CCSD(T) on a cluster": 3.22, "HSE06-D3(BJ)": 3.4, "rev-vdW-DF2": 3.06, "RPBE": 2.41, "ωB97M-V": 3.36}, {"member": "CH₃* + H* → CH₄(g), at the two atoms of one dimer (C–CH₃ and C–H)", "note": "Its own record lists a doubt.", "r²SCAN+rVV10": 3.01, "CCSD(T) on a cluster": 3.0, "HSE06-D3(BJ)": 3.14, "rev-vdW-DF2": 2.83, "RPBE": 2.15, "ωB97M-V": 3.16}, {"member": "Cl* + H* → HCl(g), at the two atoms of one dimer (C–Cl and C–H)", "r²SCAN+rVV10": 3.23, "CCSD(T) on a cluster": 3.09, "HSE06-D3(BJ)": 3.33, "rev-vdW-DF2": 3.03, "RPBE": 2.41, "ωB97M-V on a cluster": 3.27}, {"member": "F* + H* → HF(g), at the two atoms of one dimer (C–F and C–H)", "r²SCAN+rVV10": 3.18, "CCSD(T) on a cluster": 2.96, "HSE06-D3(BJ)": 3.16, "rev-vdW-DF2": 2.94, "RPBE": 2.53, "ωB97M-V": 3.23}, {"member": "H* + H* → H₂(g), at the two atoms of one dimer (C–H and C–H)", "note": "Its own record lists a doubt.", "r²SCAN+rVV10": 3.82, "CCSD(T) on a cluster": 3.75, "HSE06-D3(BJ)": 3.98, "rev-vdW-DF2": 3.57, "RPBE": 3.36, "ωB97M-V": 3.94}], "agreement": {"margin": 0.03, "all methods but CCSD(T) on a cluster and RPBE and ωB97M-V on a cluster": {"on_each_member's_sign": {"agree": 5, "disagree": 0}, "on_each_pair's_order": {"agree": 8, "disagree": 0, "too_close_to_tell": 2}}, "all methods": {"on_each_member's_sign": {"agree": 5, "disagree": 0}, "on_each_pair's_order": {"agree": 6, "disagree": 3, "too_close_to_tell": 1}}, "HSE06-D3(BJ) against r²SCAN+rVV10": {"on_each_member's_sign": {"agree": 5, "disagree": 0}, "on_each_pair's_order": {"agree": 9, "disagree": 0, "too_close_to_tell": 1}, "mean_difference": 0.098, "mean_absolute_difference_as_percent_of_the_mean_size": 3.2, "mean_absolute_difference_in_changes_between_members_as_percent_of_their_mean_size": 22.7}, "rev-vdW-DF2 against r²SCAN+rVV10": {"on_each_member's_sign": {"agree": 5, "disagree": 0}, "on_each_pair's_order": {"agree": 9, "disagree": 0, "too_close_to_tell": 1}, "mean_difference": -0.218, "mean_absolute_difference_as_percent_of_the_mean_size": 6.6, "mean_absolute_difference_in_changes_between_members_as_percent_of_their_mean_size": 10.5}, "ωB97M-V against r²SCAN+rVV10": {"on_each_member's_sign": {"agree": 4, "disagree": 0}, "on_each_pair's_order": {"agree": 6, "disagree": 0}, "mean_difference": 0.1, "mean_absolute_difference_as_percent_of_the_mean_size": 3.0, "mean_absolute_difference_in_changes_between_members_as_percent_of_their_mean_size": 13.4}, "CCSD(T) on a cluster against r²SCAN+rVV10": {"on_each_member's_sign": {"agree": 5, "disagree": 0}, "on_each_pair's_order": {"agree": 9, "disagree": 1}, "mean_difference": -0.1, "mean_absolute_difference_as_percent_of_the_mean_size": 3.0, "mean_absolute_difference_in_changes_between_members_as_percent_of_their_mean_size": 29.1}, "RPBE against r²SCAN+rVV10": {"on_each_member's_sign": {"agree": 5, "disagree": 0}, "on_each_pair's_order": {"agree": 7, "disagree": 2, "too_close_to_tell": 1}, "mean_difference": -0.732, "mean_absolute_difference_as_percent_of_the_mean_size": 22.2, "mean_absolute_difference_in_changes_between_members_as_percent_of_their_mean_size": 59.9}}}]}